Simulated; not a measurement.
{"material": "Zr₂Pd on AlGaN₂(000-1)", "family": "contacts to nitride semiconductors", "design": {"semiconductor": "AlGaN2", "face": "(000-1)", "contact": "Zr2Pd"}, "name": "Zr₂Pd on AlGaN₂(000-1)", "semiconductor": "AlGaN2", "semiconductor_face": "(000-1)", "contact": "Zr2Pd", "contact_structure": "relaxed from COD 1522408", "contact_space_group": "I4/mmm", "spin": "none, so any magnetic order is left out", "terminating_element": null, "segregated_element": null, "method": "Periodic cells of alternating semiconductor and contact, each with two interfaces and its own orientation of the contact, which takes the strain. The learned potential PET-MAD chose each cell's endings and arrangement. Our DFT code then relaxed all but the semiconductor's middle in r²SCAN (PAW, 480 eV). A barrier joins r²SCAN's Fermi level to the bulk's HSE06 band edges through the electrostatic potential in that middle, with spin–orbit coupling in the valence edge. It is the named face's, and the interface energy is the mean of that face's and the opposite one's. The interface energy is against the bulk semiconductor and the strained contact, whose strain energy is the learned potential's, at the chemical potentials given, which are in the middle of any range that is left free, and against the pure element for any added atoms. That with no reservoir has each cell at the potentials that favour it least, of those that the two crystals allow with the difference between the two mixed elements held as given. A relaxation has settled once its forces are under 0.12 eV/Å and the next step promises under 0.03 eV, or once they are under 0.35 eV/Å and two steps have gained under 0.03 eV.", "check_against_measurements": {"summary": "This method failed its comparison with measurements on such contacts. Against published electron barriers of 13 contacts on GaN and AlN, it was 1.16 eV off (root mean square), though studies of n-type and p-type layers differ by more than that among themselves. Within one study, the difference between two contacts was 1.00 eV off, which is worse than the 0.42 eV of predicting none. AlGaN₂, BN, most compounds and interface energies are unchecked. That comparison came before the search was made to favour stoichiometric faces, and a rerun of most of its cases was still worse than predicting none. The calculated gaps of GaN and AlN are 3.15 and 5.61 eV, against a measured 3.43 (Liu et al., MRS Proceedings) and 6.02 (Physical Review B 82, 075208, 2010). So these values are this method's, and aren't known to be a real contact's.", "properties": {}}, "notes": ["across this face the ordered alloy is a stack of pure planes, and each face is tried with only three of its four endings, so which parent compound's layer the contact meets, and a surplus of up to a plane, needn't be a preference", "on this polar face the barrier is rough, as the potential's slope in the semiconductor's middle is followed in a straight line to the face", "every interface is clean and at 0 K; the search lets the outer 3 to 4 Å of each crystal mix, which for a reactive metal can take up most or all of the contact, as that may be only 11 Å thick", "the search is short and can miss the lowest arrangement, and the barriers have no image lowering or band bending", "the k-mesh is shifted to leave out the zone's centre, so states at a band's very edge aren't sampled; a negative barrier means that the Fermi level lies in the band, and its size is rough", "VASP supplied the band edges' small steps from the k-mesh to the true extrema, and the spin–orbit shift", "the two mixed elements' chemical potentials differ as the energies of formation of AlN and GaN do, or as nearly as the contact allows", "in choosing the cells, any more or less N than a stoichiometric face has was priced at whichever end of the semiconductor's range of chemical potentials favours it least", "AlGaN₂ is an ordered crystal, which stands for the alloy with equal parts", "the search could add or remove outer atoms, so the element that meets the contact needn't be the one that usually ends this face"], "caution": "Some of these results are doubtful; see the notes after them.", "electron_barrier_eV": 1.38, "hole_barrier_eV": 2.8, "hse06_band_gap_eV": 4.18, "interface_energy_J_per_m2": -0.51, "interface_energy_with_no_reservoir_J_per_m2": 0.39, "values_are": "means over the cells", "cells_without_a_result": 0, "barrier_standard_error_eV": 0.2, "barrier_standard_error_is": "from these cells' scatter", "chemical_potentials_against_the_elements_eV": {"Al": -2.6, "Ga": -0.65, "N": -0.65, "Zr": -0.38, "Pd": -0.75}, "cells": [{"contact_face": "(101)", "contact_strains_percent": [-3.6, -5.6], "area_angstrom2": 68.5, "formula": "Al32Ga32N73Pd13Zr31", "electron_barrier_eV": 1.18, "hole_barrier_eV": 3.0, "interface_energy_J_per_m2": -0.69, "rough_electron_barrier_at_the_opposite_face_eV": 0.92, "k_mesh": [4, 4, 1], "largest_force_eV_per_angstrom": 0.118, "relaxation_settled": true, "thickest_mixed_layer_angstrom": 1.9, "contact_atoms": 44, "contact_atoms_over_3.6_angstrom_from_the_semiconductors": 20, "structure_from_the_learned_potential": {"lattice_angstrom": [[6.291, 0.0, 0.0], [0.0, 10.896, 0.0], [-1.535, -0.661, 34.304]], "species": ["Pd", "Pd", "Pd", "Pd", "Zr", "Zr", "Zr", "Zr", "N", "N", "N", "N", "Zr", "Zr", "Zr", "Zr", "N", "N", "N", "N", "Zr", "Ga", "Ga", "Ga", "N", "N", "N", "Ga", "Ga", "N", "N", "N", "N", "N", "Ga", "Ga", "Ga", "Al", "Al", "Al", "Al", "Al", "Al", "Al", "Al", "N", "N", "N", "N", "N", "N", "N", "N", "Ga", "Ga", "Ga", "Ga", "Ga", "Ga", "Ga", "Ga", "N", "N", "N", "N", "N", "N", "N", "N", "Al", "Al", "Al", "Al", "Al", "Al", "Al", "Al", "N", "N", "N", "N", "N", "N", "N", "N", "Ga", "Ga", "Ga", "Ga", "Ga", "Ga", "Ga", "Ga", "N", "N", "N", "N", "N", "N", "N", "N", "Al", "Al", "Al", "Al", "Al", "Al", "Al", "Al", "N", "N", "N", "N", "N", "N", "N", "N", "Ga", "Ga", "Ga", "Ga", "Ga", "Ga", "Ga", "Ga", "N", "N", "N", "N", "N", "N", "N", "N", "Al", "Al", "Al", "Al", "Al", "Al", "Al", "Al", "N", "N", "N", "N", "N", "N", "N", "N", "Zr", "Zr", "Zr", "Zr", "Pd", "Zr", "Zr", "N", "Pd", "Pd", "Pd", "Pd", "Zr", "Zr", "Zr", "Zr", "Zr", "Zr", "Zr", "Zr", "Pd", "Pd", "Pd", "Pd", "Zr", "Zr", "Zr", "Zr", "Zr", "Zr", "Zr", "Zr"], "cartesian_positions_angstrom": [[0.033, 5.832, -13.526], [3.181, 5.815, -13.448], [1.603, 0.675, -13.364], [4.752, 0.674, -13.362], [1.578, 8.028, -12.295], [4.781, 8.029, -12.294], [3.181, 2.655, -11.677], [0.035, 2.611, -11.612], [0.033, 6.662, -11.542], [3.179, 6.831, -11.31], [4.788, 1.247, -11.156], [1.577, 1.241, -11.192], [1.596, 5.333, -10.805], [4.76, 5.332, -10.806], [0.037, 10.475, -11.094], [3.182, 10.677, -11.012], [3.176, 3.982, -10.057], [1.642, 9.181, -10.487], [0.031, 4.031, -10.02], [4.722, 9.176, -10.48], [3.178, 8.066, -9.541], [3.162, 3.706, -8.113], [0.025, 3.7, -8.097], [6.299, 9.061, -7.824], [0.012, 10.944, -7.468], [3.179, 11.015, -8.826], [3.158, 5.419, -7.214], [1.686, 0.927, -7.913], [4.705, 0.968, -8.045], [1.601, 2.74, -7.406], [4.728, 2.74, -7.423], [1.668, 8.266, -7.357], [0.016, 5.464, -7.254], [4.634, 8.278, -7.353], [1.594, 6.282, -8.044], [4.727, 6.272, -8.04], [3.152, 9.693, -7.275], [6.296, 5.449, -5.379], [1.583, 8.144, -5.38], [-0.006, 0.026, -5.414], [1.578, 2.756, -5.435], [3.152, 5.44, -5.367], [4.713, 8.147, -5.378], [3.135, 10.908, -5.244], [4.722, 2.748, -5.445], [4.728, 6.358, -4.817], [0.002, 9.094, -4.894], [4.732, 0.932, -4.84], [0.001, 3.626, -4.853], [1.572, 6.356, -4.816], [3.145, 9.031, -4.763], [1.544, 0.937, -4.834], [3.151, 3.614, -4.834], [4.718, 6.356, -2.846], [0.0, 9.08, -2.846], [4.718, 0.908, -2.846], [0.0, 3.632, -2.846], [1.573, 6.356, -2.846], [3.145, 9.08, -2.846], [1.573, 0.908, -2.846], [3.145, 3.632, -2.846], [6.291, 5.448, -2.178], [1.573, 8.172, -2.178], [0.0, 0.0, -2.178], [1.573, 2.724, -2.178], [3.145, 5.448, -2.178], [4.718, 8.172, -2.178], [3.145, 10.896, -2.178], [4.718, 2.724, -2.178], [6.291, 5.448, -0.286], [1.573, 8.172, -0.286], [0.0, 0.0, -0.286], [1.573, 2.724, -0.286], [3.145, 5.448, -0.286], [4.718, 8.172, -0.286], [3.145, 10.896, -0.286], [4.718, 2.724, -0.286], [4.718, 6.356, 0.286], [0.0, 9.08, 0.286], [4.718, 0.908, 0.286], [0.0, 3.632, 0.286], [1.573, 6.356, 0.286], [3.145, 9.08, 0.286], [1.573, 0.908, 0.286], [3.145, 3.632, 0.286], [4.718, 6.356, 2.252], [0.0, 9.08, 2.252], [4.718, 0.908, 2.252], [0.0, 3.632, 2.252], [1.573, 6.356, 2.252], [3.145, 9.08, 2.252], [1.573, 0.908, 2.252], [3.145, 3.632, 2.252], [6.291, 5.448, 2.919], [1.573, 8.172, 2.919], [0.0, 0.0, 2.919], [1.573, 2.724, 2.919], [3.145, 5.448, 2.919], [4.718, 8.172, 2.919], [3.145, 10.896, 2.919], [4.718, 2.724, 2.919], [6.292, 5.449, 4.812], [1.572, 8.163, 4.804], [0.001, 0.0, 4.791], [1.574, 2.735, 4.802], [3.147, 5.447, 4.811], [4.722, 8.164, 4.804], [3.146, 10.896, 4.797], [4.718, 2.735, 4.804], [4.718, 6.349, 5.42], [0.001, 9.08, 5.391], [4.722, 0.914, 5.367], [-0.0, 3.636, 5.409], [1.575, 6.348, 5.421], [3.145, 9.072, 5.374], [1.569, 0.916, 5.369], [3.144, 3.637, 5.418], [4.725, 0.925, 7.293], [1.562, 0.932, 7.296], [3.145, 9.061, 7.304], [0.002, 9.088, 7.334], [6.289, 3.646, 7.359], [1.583, 6.332, 7.379], [4.714, 6.336, 7.38], [3.142, 3.647, 7.376], [3.142, 10.896, 7.913], [0.0, 0.024, 8.005], [4.72, 8.176, 8.02], [1.571, 8.171, 8.021], [4.721, 2.716, 8.029], [1.562, 2.721, 8.043], [0.003, 5.448, 8.093], [3.15, 5.443, 8.128], [3.141, 0.014, 9.736], [4.728, 8.165, 9.871], [1.57, 8.148, 9.872], [0.004, 0.1, 9.861], [4.709, 2.698, 9.891], [1.549, 2.722, 9.913], [0.006, 5.459, 9.981], [3.163, 5.406, 10.06], [3.142, 9.143, 10.486], [0.005, 9.187, 10.514], [4.646, 0.866, 10.515], [3.142, 3.515, 10.549], [1.64, 0.88, 10.525], [6.27, 3.607, 10.561], [4.746, 6.41, 10.598], [1.574, 6.387, 10.599], [4.684, 9.964, 12.141], [1.626, 9.893, 12.145], [3.06, 1.654, 12.316], [6.02, 3.507, 12.679], [3.31, 4.31, 12.746], [4.776, 6.651, 12.802], [1.663, 6.55, 12.792], [0.05, 5.421, 13.312], [0.004, 0.926, 13.331], [3.19, 8.556, 14.15], [0.061, 8.739, 14.213], [1.808, 2.871, 14.478], [0.116, 5.267, 15.452], [1.692, 10.935, 15.234], [3.275, 5.17, 15.412], [4.691, 10.928, 15.24], [0.026, 2.293, 16.519], [1.661, 7.65, 16.366], [3.237, 2.281, 16.67], [4.788, 7.664, 16.369], [0.07, 9.791, 17.263], [1.623, 4.251, 17.86], [3.202, 9.786, 17.338], [4.814, 4.267, 17.867], [0.077, 6.399, 18.743], [1.627, 0.842, 18.704], [3.209, 6.384, 18.732], [4.798, 0.819, 18.704], [0.071, 3.082, 19.983], [1.638, 8.861, 19.679], [3.221, 3.072, 19.999], [4.791, 8.854, 19.713]]}, "structure_relaxed_in_r2scan": {"lattice_angstrom": [[6.291, 0.0, 0.0], [0.0, 10.896, 0.0], [-1.56, -0.706, 34.114]], "species": ["Pd", "Pd", "Pd", "Pd", "Zr", "Zr", "Zr", "Zr", "N", "N", "N", "N", "Zr", "Zr", "Zr", "Zr", "N", "N", "N", "N", "Zr", "Ga", "Ga", "Ga", "N", "N", "N", "Ga", "Ga", "N", "N", "N", "N", "N", "Ga", "Ga", "Ga", "Al", "Al", "Al", "Al", "Al", "Al", "Al", "Al", "N", "N", "N", "N", "N", "N", "N", "N", "Ga", "Ga", "Ga", "Ga", "Ga", "Ga", "Ga", "Ga", "N", "N", "N", "N", "N", "N", "N", "N", "Al", "Al", "Al", "Al", "Al", "Al", "Al", "Al", "N", "N", "N", "N", "N", "N", "N", "N", "Ga", "Ga", "Ga", "Ga", "Ga", "Ga", "Ga", "Ga", "N", "N", "N", "N", "N", "N", "N", "N", "Al", "Al", "Al", "Al", "Al", "Al", "Al", "Al", "N", "N", "N", "N", "N", "N", "N", "N", "Ga", "Ga", "Ga", "Ga", "Ga", "Ga", "Ga", "Ga", "N", "N", "N", "N", "N", "N", "N", "N", "Al", "Al", "Al", "Al", "Al", "Al", "Al", "Al", "N", "N", "N", "N", "N", "N", "N", "N", "Zr", "Zr", "Zr", "Zr", "Pd", "Zr", "Zr", "N", "Pd", "Pd", "Pd", "Pd", "Zr", "Zr", "Zr", "Zr", "Zr", "Zr", "Zr", "Zr", "Pd", "Pd", "Pd", "Pd", "Zr", "Zr", "Zr", "Zr", "Zr", "Zr", "Zr", "Zr"], "cartesian_positions_angstrom": [[0.008, 5.736, -13.426], [3.155, 5.772, -13.387], [1.54, 0.497, -13.125], [4.752, 0.489, -13.154], [1.543, 7.954, -12.234], [4.755, 7.951, -12.246], [3.153, 2.408, -11.067], [0.007, 2.341, -11.079], [0.008, 6.566, -11.458], [3.151, 6.638, -11.342], [4.725, 1.021, -10.112], [1.579, 1.026, -10.11], [1.558, 5.192, -10.81], [4.748, 5.194, -10.811], [0.006, 10.297, -10.743], [3.152, 10.441, -10.888], [3.153, 3.969, -9.854], [1.641, 9.017, -10.281], [0.005, 3.971, -9.874], [4.666, 9.011, -10.291], [3.156, 7.758, -9.59], [3.148, 3.679, -7.95], [0.003, 3.67, -7.966], [6.293, 9.03, -8.023], [0.003, 10.896, -7.407], [3.148, 11.061, -7.298], [3.148, 5.426, -7.161], [1.559, 0.976, -8.121], [4.739, 0.975, -8.121], [1.567, 2.729, -7.32], [4.73, 2.728, -7.321], [1.581, 8.145, -7.299], [0.003, 5.429, -7.172], [4.711, 8.146, -7.303], [1.542, 6.183, -8.034], [4.755, 6.18, -8.032], [3.145, 9.22, -7.346], [6.292, 5.438, -5.337], [1.54, 8.131, -5.379], [0.002, 0.009, -5.457], [1.567, 2.738, -5.421], [3.147, 5.438, -5.34], [4.752, 8.131, -5.381], [3.147, 11.011, -5.364], [4.727, 2.737, -5.421], [4.721, 6.359, -4.771], [0.001, 9.088, -4.833], [4.742, 0.921, -4.818], [0.001, 3.624, -4.797], [1.572, 6.359, -4.77], [3.146, 9.109, -4.901], [1.552, 0.921, -4.818], [3.147, 3.611, -4.797], [4.718, 6.356, -2.846], [0.0, 9.08, -2.846], [4.718, 0.908, -2.846], [0.0, 3.632, -2.846], [1.573, 6.356, -2.846], [3.145, 9.08, -2.846], [1.573, 0.908, -2.846], [3.145, 3.632, -2.846], [6.291, 5.448, -2.178], [1.573, 8.172, -2.178], [0.0, 0.0, -2.178], [1.573, 2.724, -2.178], [3.145, 5.448, -2.178], [4.718, 8.172, -2.178], [3.145, 10.896, -2.178], [4.718, 2.724, -2.178], [6.291, 5.448, -0.286], [1.573, 8.172, -0.286], [0.0, 0.0, -0.286], [1.573, 2.724, -0.286], [3.145, 5.448, -0.286], [4.718, 8.172, -0.286], [3.145, 10.896, -0.286], [4.718, 2.724, -0.286], [4.718, 6.356, 0.286], [0.0, 9.08, 0.286], [4.718, 0.908, 0.286], [0.0, 3.632, 0.286], [1.573, 6.356, 0.286], [3.145, 9.08, 0.286], [1.573, 0.908, 0.286], [3.145, 3.632, 0.286], [4.718, 6.356, 2.252], [0.0, 9.08, 2.252], [4.718, 0.908, 2.252], [0.0, 3.632, 2.252], [1.573, 6.356, 2.252], [3.145, 9.08, 2.252], [1.573, 0.908, 2.252], [3.145, 3.632, 2.252], [6.291, 5.448, 2.919], [1.573, 8.172, 2.919], [0.0, 0.0, 2.919], [1.573, 2.724, 2.919], [3.145, 5.448, 2.919], [4.718, 8.172, 2.919], [3.145, 10.896, 2.919], [4.718, 2.724, 2.919], [6.293, 5.455, 4.819], [1.573, 8.17, 4.814], [0.002, 0.005, 4.801], [1.576, 2.74, 4.812], [3.148, 5.452, 4.82], [4.723, 8.17, 4.815], [3.147, 10.9, 4.806], [4.718, 2.74, 4.813], [4.72, 6.357, 5.41], [0.003, 9.088, 5.387], [4.723, 0.92, 5.358], [0.002, 3.646, 5.394], [1.576, 6.357, 5.411], [3.148, 9.078, 5.37], [1.572, 0.921, 5.358], [3.146, 3.644, 5.408], [4.731, 0.935, 7.3], [1.569, 0.939, 7.301], [3.149, 9.069, 7.319], [0.008, 9.098, 7.35], [6.295, 3.657, 7.359], [1.586, 6.346, 7.386], [4.718, 6.346, 7.385], [3.146, 3.66, 7.39], [3.149, 10.907, 7.898], [0.006, 0.036, 7.979], [4.726, 8.181, 7.998], [1.577, 8.179, 8.006], [4.729, 2.73, 7.999], [1.565, 2.73, 8.01], [0.007, 5.459, 8.075], [3.153, 5.462, 8.107], [3.153, 0.018, 9.744], [4.74, 8.174, 9.873], [1.572, 8.169, 9.885], [0.01, 0.102, 9.862], [4.713, 2.724, 9.887], [1.571, 2.73, 9.908], [0.011, 5.472, 9.991], [3.161, 5.425, 10.073], [3.155, 9.149, 10.45], [0.011, 9.19, 10.455], [4.658, 0.889, 10.473], [3.144, 3.557, 10.466], [1.653, 0.892, 10.493], [6.287, 3.618, 10.529], [4.748, 6.419, 10.589], [1.572, 6.406, 10.599], [4.678, 9.944, 12.144], [1.639, 9.958, 12.146], [3.164, 1.653, 12.285], [6.096, 3.452, 12.655], [3.245, 4.356, 12.783], [4.756, 6.588, 12.818], [1.625, 6.522, 12.816], [0.011, 5.354, 13.335], [-0.049, 0.907, 13.347], [3.158, 8.533, 14.114], [0.022, 8.689, 14.194], [1.832, 2.734, 14.447], [0.064, 5.176, 15.508], [1.612, 10.93, 15.266], [3.212, 5.087, 15.458], [4.625, 10.987, 15.224], [0.006, 2.25, 16.607], [1.599, 7.595, 16.287], [3.146, 2.264, 16.765], [4.739, 7.605, 16.276], [0.003, 9.711, 17.21], [1.54, 3.976, 18.185], [3.155, 9.677, 17.228], [4.776, 3.978, 18.143], [0.016, 6.279, 18.645], [1.576, 0.686, 18.726], [3.166, 6.235, 18.603], [4.743, 0.683, 18.695], [0.009, 2.796, 20.249], [1.589, 8.75, 19.652], [3.165, 2.793, 20.254], [4.73, 8.74, 19.656]]}}, {"contact_face": "(101)", "contact_strains_percent": [-3.6, -5.6], "area_angstrom2": 68.5, "formula": "Al31Ga32N72Pd13Zr31", "electron_barrier_eV": 1.59, "hole_barrier_eV": 2.6, "interface_energy_J_per_m2": -0.34, "rough_electron_barrier_at_the_opposite_face_eV": 1.41, "depth_of_the_deepest_atom_whose_bonding_differs_from_the_bulks_angstrom": 5.2, "k_mesh": [4, 4, 1], "largest_force_eV_per_angstrom": 0.105, "relaxation_settled": true, "thickest_mixed_layer_angstrom": 3.2, "contact_atoms": 44, "contact_atoms_over_3.6_angstrom_from_the_semiconductors": 19, "structure_from_the_learned_potential": {"lattice_angstrom": [[6.291, 0.0, 0.0], [0.0, 10.896, 0.0], [-0.044, -0.653, 34.154]], "species": ["Pd", "Pd", "Pd", "Pd", "N", "Zr", "Zr", "Zr", "Zr", "N", "N", "Zr", "N", "Zr", "N", "Zr", "Zr", "N", "N", "N", "N", "Pd", "Zr", "Ga", "Ga", "N", "N", "Ga", "N", "N", "Ga", "N", "N", "Ga", "Ga", "N", "Ga", "Ga", "Al", "Al", "Al", "Al", "Al", "Al", "Al", "Al", "N", "N", "N", "N", "N", "N", "N", "N", "Ga", "Ga", "Ga", "Ga", "Ga", "Ga", "Ga", "Ga", "N", "N", "N", "N", "N", "N", "N", "N", "Al", "Al", "Al", "Al", "Al", "Al", "Al", "Al", "N", "N", "N", "N", "N", "N", "N", "N", "Ga", "Ga", "Ga", "Ga", "Ga", "Ga", "Ga", "Ga", "N", "N", "N", "N", "N", "N", "N", "N", "Al", "Al", "Al", "Al", "Al", "Al", "Al", "Al", "N", "N", "N", "N", "N", "N", "N", "N", "Ga", "Ga", "Ga", "Ga", "Ga", "Ga", "Ga", "Ga", "N", "N", "N", "N", "N", "N", "N", "N", "Al", "Al", "Al", "Al", "Al", "Al", "Al", "N", "N", "N", "N", "N", "N", "N", "N", "Zr", "Zr", "Zr", "Zr", "Zr", "Zr", "Pd", "Pd", "Pd", "Pd", "Zr", "Zr", "Zr", "Zr", "Zr", "Zr", "Zr", "Zr", "Pd", "Pd", "Pd", "Pd", "Zr", "Zr", "Zr", "Zr", "Zr", "Zr", "Zr", "Zr"], "cartesian_positions_angstrom": [[0.137, 9.717, -13.625], [3.094, 9.628, -13.604], [4.727, 4.126, -13.966], [1.609, 4.112, -13.853], [4.733, 0.67, -12.877], [1.57, 7.645, -12.245], [4.812, 7.62, -12.224], [3.157, 2.042, -12.284], [0.021, 2.09, -12.334], [0.053, 8.975, -11.562], [4.753, 3.537, -11.859], [1.566, 10.381, -10.517], [1.588, 3.532, -11.701], [3.181, 4.926, -11.27], [3.191, 8.858, -11.315], [4.774, 10.52, -11.047], [0.043, 4.977, -11.072], [1.662, 6.245, -10.14], [3.154, 0.919, -10.541], [0.052, 0.95, -10.605], [4.724, 6.273, -10.188], [4.767, 2.379, -9.795], [3.195, 7.566, -9.673], [1.688, 0.906, -8.101], [4.812, 6.26, -7.934], [0.024, 5.352, -7.318], [1.544, 8.137, -7.352], [-0.028, 3.524, -8.072], [4.682, 8.15, -7.434], [1.604, 2.72, -7.388], [3.262, 3.526, -8.047], [3.22, 0.149, -7.109], [3.169, 5.399, -7.39], [6.276, 9.12, -8.284], [4.992, 0.844, -7.542], [4.773, 2.731, -7.108], [1.523, 6.262, -7.952], [3.044, 9.386, -7.903], [6.303, 5.423, -5.378], [1.567, 8.157, -5.432], [-0.008, 0.002, -5.299], [1.58, 2.726, -5.441], [3.151, 5.436, -5.421], [4.706, 8.168, -5.47], [3.138, 10.91, -5.285], [4.73, 2.752, -5.278], [4.723, 6.354, -4.876], [-0.011, 9.071, -4.87], [4.719, 0.917, -4.76], [0.032, 3.632, -4.802], [1.58, 6.347, -4.858], [3.139, 9.065, -4.842], [1.552, 0.919, -4.816], [3.131, 3.638, -4.821], [4.718, 6.356, -2.846], [0.0, 9.08, -2.846], [4.718, 0.908, -2.846], [0.0, 3.632, -2.846], [1.573, 6.356, -2.846], [3.145, 9.08, -2.846], [1.573, 0.908, -2.846], [3.145, 3.632, -2.846], [6.291, 5.448, -2.178], [1.573, 8.172, -2.178], [0.0, 0.0, -2.178], [1.573, 2.724, -2.178], [3.145, 5.448, -2.178], [4.718, 8.172, -2.178], [3.145, 10.896, -2.178], [4.718, 2.724, -2.178], [6.291, 5.448, -0.286], [1.573, 8.172, -0.286], [0.0, 0.0, -0.286], [1.573, 2.724, -0.286], [3.145, 5.448, -0.286], [4.718, 8.172, -0.286], [3.145, 10.896, -0.286], [4.718, 2.724, -0.286], [4.718, 6.356, 0.286], [0.0, 9.08, 0.286], [4.718, 0.908, 0.286], [0.0, 3.632, 0.286], [1.573, 6.356, 0.286], [3.145, 9.08, 0.286], [1.573, 0.908, 0.286], [3.145, 3.632, 0.286], [4.718, 6.356, 2.252], [0.0, 9.08, 2.252], [4.718, 0.908, 2.252], [0.0, 3.632, 2.252], [1.573, 6.356, 2.252], [3.145, 9.08, 2.252], [1.573, 0.908, 2.252], [3.145, 3.632, 2.252], [6.291, 5.448, 2.919], [1.573, 8.172, 2.919], [0.0, 0.0, 2.919], [1.573, 2.724, 2.919], [3.145, 5.448, 2.919], [4.718, 8.172, 2.919], [3.145, 10.896, 2.919], [4.718, 2.724, 2.919], [6.29, 5.444, 4.814], [1.574, 8.16, 4.79], [-0.006, 0.005, 4.793], [1.574, 2.741, 4.815], [3.149, 5.444, 4.814], [4.719, 8.159, 4.791], [3.154, 10.9, 4.793], [4.719, 2.734, 4.805], [4.718, 6.354, 5.426], [-0.001, 9.067, 5.366], [4.718, 0.922, 5.392], [-0.01, 3.639, 5.431], [1.573, 6.351, 5.418], [3.146, 9.067, 5.366], [1.573, 0.911, 5.344], [3.155, 3.639, 5.431], [1.572, 0.903, 7.254], [3.147, 9.059, 7.286], [6.288, 9.059, 7.286], [4.718, 0.963, 7.344], [3.192, 3.636, 7.4], [6.245, 3.636, 7.4], [1.573, 6.345, 7.366], [4.718, 6.356, 7.377], [3.139, 10.876, 7.908], [6.296, 10.876, 7.908], [4.718, 2.718, 8.194], [1.572, 2.712, 7.952], [1.572, 8.187, 8.037], [4.717, 8.194, 8.042], [3.145, 5.469, 8.102], [0.0, 5.468, 8.102], [3.114, -0.044, 9.728], [6.323, -0.043, 9.729], [1.573, 2.633, 9.765], [1.572, 8.215, 9.894], [4.718, 8.214, 9.898], [0.014, 5.509, 9.982], [3.134, 5.508, 9.982], [1.574, 0.817, 10.366], [4.719, 0.6, 10.389], [0.016, 9.113, 10.613], [3.128, 9.113, 10.614], [4.719, 6.458, 10.617], [1.573, 6.476, 10.648], [0.202, 3.716, 10.604], [2.942, 3.716, 10.602], [4.717, 2.638, 10.68], [1.575, 10.423, 12.262], [4.72, 10.295, 12.212], [1.574, 3.721, 12.287], [6.292, 7.402, 12.416], [3.129, 7.404, 12.418], [3.241, 1.564, 13.354], [6.2, 1.557, 13.359], [4.707, 5.626, 14.002], [1.56, 5.694, 14.05], [3.159, 3.584, 15.128], [1.557, 8.844, 14.792], [6.256, 3.586, 15.126], [4.703, 8.851, 14.776], [3.149, 6.649, 16.1], [1.559, 1.021, 15.706], [6.257, 6.646, 16.108], [4.702, 0.994, 15.771], [3.121, 9.907, 16.972], [1.562, 4.705, 17.405], [6.287, 9.907, 16.969], [4.693, 4.654, 17.426], [3.109, 2.422, 18.111], [1.558, 7.956, 18.418], [6.279, 2.42, 18.104], [4.711, 7.976, 18.417], [3.128, 5.638, 19.54], [1.548, 0.121, 19.135], [6.28, 5.599, 19.54], [4.69, 0.113, 19.201]]}, "structure_relaxed_in_r2scan": {"lattice_angstrom": [[6.291, 0.0, 0.0], [0.0, 10.896, 0.0], [-0.069, -0.642, 34.205]], "species": ["Pd", "Pd", "Pd", "Pd", "N", "Zr", "Zr", "Zr", "Zr", "N", "N", "Zr", "N", "Zr", "N", "Zr", "Zr", "N", "N", "N", "N", "Pd", "Zr", "Ga", "Ga", "N", "N", "Ga", "N", "N", "Ga", "N", "N", "Ga", "Ga", "N", "Ga", "Ga", "Al", "Al", "Al", "Al", "Al", "Al", "Al", "Al", "N", "N", "N", "N", "N", "N", "N", "N", "Ga", "Ga", "Ga", "Ga", "Ga", "Ga", "Ga", "Ga", "N", "N", "N", "N", "N", "N", "N", "N", "Al", "Al", "Al", "Al", "Al", "Al", "Al", "Al", "N", "N", "N", "N", "N", "N", "N", "N", "Ga", "Ga", "Ga", "Ga", "Ga", "Ga", "Ga", "Ga", "N", "N", "N", "N", "N", "N", "N", "N", "Al", "Al", "Al", "Al", "Al", "Al", "Al", "Al", "N", "N", "N", "N", "N", "N", "N", "N", "Ga", "Ga", "Ga", "Ga", "Ga", "Ga", "Ga", "Ga", "N", "N", "N", "N", "N", "N", "N", "N", "Al", "Al", "Al", "Al", "Al", "Al", "Al", "N", "N", "N", "N", "N", "N", "N", "N", "Zr", "Zr", "Zr", "Zr", "Zr", "Zr", "Pd", "Pd", "Pd", "Pd", "Zr", "Zr", "Zr", "Zr", "Zr", "Zr", "Zr", "Zr", "Pd", "Pd", "Pd", "Pd", "Zr", "Zr", "Zr", "Zr", "Zr", "Zr", "Zr", "Zr"], "cartesian_positions_angstrom": [[0.205, 9.698, -13.583], [3.115, 9.633, -13.546], [4.79, 4.332, -13.793], [1.632, 4.212, -13.755], [4.765, 0.681, -12.899], [1.602, 7.627, -12.264], [4.843, 7.556, -12.275], [3.206, 2.04, -12.264], [0.058, 2.075, -12.305], [0.077, 8.927, -11.509], [4.794, 3.546, -11.749], [1.608, 10.379, -10.504], [1.625, 3.544, -11.62], [3.213, 4.922, -11.204], [3.234, 8.819, -11.337], [4.808, 10.478, -11.022], [0.076, 4.948, -11.024], [1.698, 6.267, -10.144], [3.184, 0.89, -10.542], [0.069, 0.915, -10.609], [4.761, 6.253, -10.143], [4.788, 2.283, -9.782], [3.245, 7.598, -9.672], [1.738, 0.935, -8.146], [4.82, 6.24, -7.965], [0.042, 5.352, -7.319], [1.512, 8.148, -7.374], [-0.026, 3.499, -8.08], [4.65, 8.13, -7.44], [1.624, 2.717, -7.369], [3.305, 3.498, -8.05], [3.233, 0.165, -7.092], [3.175, 5.392, -7.38], [6.221, 9.152, -8.265], [4.985, 0.848, -7.612], [4.798, 2.727, -7.061], [1.539, 6.266, -7.988], [3.007, 9.433, -7.946], [6.306, 5.424, -5.398], [1.556, 8.161, -5.459], [-0.029, 0.011, -5.329], [1.584, 2.722, -5.449], [3.153, 5.432, -5.436], [4.693, 8.163, -5.497], [3.137, 10.915, -5.289], [4.733, 2.749, -5.261], [4.725, 6.351, -4.851], [-0.021, 9.077, -4.861], [4.715, 0.918, -4.733], [0.04, 3.639, -4.778], [1.582, 6.353, -4.84], [3.132, 9.066, -4.826], [1.542, 0.917, -4.799], [3.132, 3.64, -4.793], [4.718, 6.356, -2.846], [0.0, 9.08, -2.846], [4.718, 0.908, -2.846], [0.0, 3.632, -2.846], [1.573, 6.356, -2.846], [3.145, 9.08, -2.846], [1.573, 0.908, -2.846], [3.145, 3.632, -2.846], [6.291, 5.448, -2.178], [1.573, 8.172, -2.178], [0.0, 0.0, -2.178], [1.573, 2.724, -2.178], [3.145, 5.448, -2.178], [4.718, 8.172, -2.178], [3.145, 10.896, -2.178], [4.718, 2.724, -2.178], [6.291, 5.448, -0.286], [1.573, 8.172, -0.286], [0.0, 0.0, -0.286], [1.573, 2.724, -0.286], [3.145, 5.448, -0.286], [4.718, 8.172, -0.286], [3.145, 10.896, -0.286], [4.718, 2.724, -0.286], [4.718, 6.356, 0.286], [0.0, 9.08, 0.286], [4.718, 0.908, 0.286], [0.0, 3.632, 0.286], [1.573, 6.356, 0.286], [3.145, 9.08, 0.286], [1.573, 0.908, 0.286], [3.145, 3.632, 0.286], [4.718, 6.356, 2.252], [0.0, 9.08, 2.252], [4.718, 0.908, 2.252], [0.0, 3.632, 2.252], [1.573, 6.356, 2.252], [3.145, 9.08, 2.252], [1.573, 0.908, 2.252], [3.145, 3.632, 2.252], [6.291, 5.448, 2.919], [1.573, 8.172, 2.919], [0.0, 0.0, 2.919], [1.573, 2.724, 2.919], [3.145, 5.448, 2.919], [4.718, 8.172, 2.919], [3.145, 10.896, 2.919], [4.718, 2.724, 2.919], [6.291, 5.442, 4.828], [1.572, 8.156, 4.806], [-0.006, 0.002, 4.803], [1.572, 2.743, 4.82], [3.145, 5.442, 4.828], [4.718, 8.155, 4.806], [3.151, 10.898, 4.803], [4.718, 2.735, 4.822], [4.718, 6.35, 5.431], [-0.001, 9.065, 5.36], [4.718, 0.912, 5.355], [-0.0, 3.644, 5.403], [1.572, 6.352, 5.428], [3.145, 9.065, 5.361], [1.572, 0.913, 5.343], [3.145, 3.644, 5.403], [1.572, 0.914, 7.276], [3.147, 9.055, 7.298], [6.287, 9.055, 7.298], [4.718, 0.97, 7.323], [3.192, 3.629, 7.399], [6.243, 3.629, 7.399], [1.572, 6.332, 7.407], [4.718, 6.333, 7.413], [3.146, 10.875, 7.884], [6.289, 10.875, 7.885], [4.718, 2.719, 8.046], [1.572, 2.723, 7.958], [1.572, 8.184, 8.022], [4.717, 8.18, 8.025], [3.142, 5.45, 8.123], [0.002, 5.45, 8.123], [3.135, -0.008, 9.719], [6.299, -0.008, 9.72], [1.572, 2.654, 9.794], [1.571, 8.219, 9.901], [4.716, 8.2, 9.901], [0.014, 5.461, 10.037], [3.13, 5.462, 10.037], [1.572, 0.828, 10.315], [4.717, 0.675, 10.386], [0.003, 9.121, 10.572], [3.139, 9.121, 10.57], [4.717, 6.45, 10.64], [1.572, 6.487, 10.637], [0.193, 3.67, 10.69], [2.952, 3.67, 10.69], [4.718, 2.594, 11.108], [1.572, 10.502, 12.186], [4.717, 10.288, 12.177], [1.572, 3.52, 12.4], [6.292, 7.408, 12.426], [3.137, 7.408, 12.426], [3.239, 1.324, 13.527], [6.194, 1.32, 13.527], [4.709, 5.695, 14.05], [1.571, 5.683, 14.034], [3.209, 3.583, 15.161], [1.566, 8.938, 14.732], [6.214, 3.577, 15.148], [4.711, 8.946, 14.771], [3.152, 6.76, 16.097], [1.565, 1.164, 15.892], [6.272, 6.753, 16.089], [4.71, 1.082, 15.992], [3.088, 9.957, 16.97], [1.571, 4.77, 17.291], [6.336, 9.956, 16.948], [4.695, 4.743, 17.465], [3.137, 2.54, 18.279], [1.574, 8.085, 18.459], [6.276, 2.545, 18.255], [4.723, 8.057, 18.442], [3.117, 5.715, 19.526], [1.56, 0.185, 19.258], [6.32, 5.691, 19.515], [4.713, 0.129, 19.245]]}}], "notes_on_the_results": {"notes": ["in cells 1 and 2 the two interfaces together hold much more N than the semiconductor's formula gives, as the search could add and remove atoms; a real contact with less N to draw on could have another barrier", "in all of its cells the two crystals have mixed, so the interface isn't abrupt: the barrier there is that of the mixed layer found, and not of the contact's own crystal and face, and the interface energy includes the heat of that reaction, as far as this thin cell and short search let it go", "the search could add or remove atoms at the chemical potentials given, as if from a reservoir, and the interface energy includes what that gained; had the two crystals been their only source, with pure elements left over or the alloy's proportions shifted, the same cells would give 0.39 J/m², or less if those elements reacted in turn"]}, "run_times": ["structure search with the learned potential PET-MAD, 2 runs (179 to 181 atoms): 695 to 966 s each on 16 vCPUs (AMD EPYC).", "r²SCAN relaxation in our DFT code, 2 runs (179 to 181 atoms): 504 to 526 s each on 16 vCPUs (Intel Xeon).", "r²SCAN single point in our DFT code (181 atoms): 2,155 s on 16 vCPUs (Intel Xeon).", "r²SCAN single point in our DFT code (179 atoms): 292 s on 16 vCPUs (Intel Xeon)."]}